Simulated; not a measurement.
{"formula": "Sn5SeS4", "space_group": "C2/m", "property": "Seebeck coefficient against doping and temperature", "of": {"carriers": "holes"}, "method": {"name": "Boltzmann equation at a constant relaxation time, on HSE06's bands with spin–orbit coupling, as our own script fitted them to its levels and r²SCAN's", "program": "The DFT code and BoltzTraP2 26.3.1", "known_error": "In our tests on 16 doped crystals with gaps under 1 eV in r²SCAN, it missed 66 measured coefficients by 20 μV/K in the median, and nine in ten by under 70. Our checks add no k-points between the lines that a note describes, so a value can occasionally be off by several times what they show, above all where many bands cross near an edge, as in a supercell."}, "notes": ["Each mass is that of one parabolic band with as many holes and the same conductivity or Seebeck coefficient. Those are of the holes alone, and count the undoped crystal's own among them.", "The values without an axis are for grains of all orientations side by side. In so low a symmetry the axes are the conductivity's principal ones, which are found anew at each doping and temperature.", "While one sign of carrier conducts, the coefficient depends on how the relaxation time changes with energy, and not on its length. The second set of values has scattering in proportion to the density of states, which in doped crystals missed measurements by more, nearly always falling short, and sometimes had the wrong sign.", "Doping only moves the Fermi level in the static crystal's bands, which is crude at 10²¹ per cm³. Phonon drag and polarons are left out, and whether the crystal can be so doped or so heated isn't calculated.", "The remaining notes are on the crystal's structure and ground state.", "The ground state's two gaps alone don't show whether spin–orbit coupling has inverted the bands."], "caution": "Some of these results are doubtful; see the notes after them.", "structure": {"cell": {"a": 13.652, "b": 4.116, "c": 10.084, "beta": 119.44}, "sites": [["Sn", "2a", 0, 0, 0], ["Sn", "4i", 0.2024, 0, 0.8048], ["Sn", "4i", 0.3973, 0, 0.6065], ["Se", "2c", 0, 0, 0.5], ["S", "4i", 0.2015, 0, 0.2948], ["S", "4i", 0.4044, 0, 0.1044]], "relaxed_in": "r²SCAN+rVV10", "starting_structure": "a calculated one from the Alexandria database"}, "values": {"net_doping_per_cm3": [1e+18, 1e+19, 1e+20, 1e+21], "seebeck_coefficient_microvolt_per_K": {"300 K": [null, 215, 65, null], "600 K": [-16, 64, 120, 59], "900 K": [-11, 16, 133, 82]}, "seebeck_coefficient_with_scattering_by_density_of_states_microvolt_per_K": {"300 K": [null, 178, 48, null], "600 K": [33, null, 86, -5], "900 K": [34, 50, 92, 3]}, "seebeck_coefficient_by_axis_microvolt_per_K": {"best conducting": {"300 K": [null, 217, 65, null], "600 K": [null, null, 120, 59], "900 K": [-8, 19, 134, 82]}, "second": {"300 K": [null, 212, 66, null], "600 K": [null, null, 121, 59], "900 K": [-11, 16, 133, 82]}, "third": {"300 K": [null, null, 65, null], "600 K": [null, null, 120, 59], "900 K": [-13, 14, 132, 82]}}, "conductivity_over_relaxation_time_1e18_per_ohm_m_s": {"300 K": [null, null, 18, null], "600 K": [4.7, 5.0, 18, 120], "900 K": [11, 11, 19, 120]}, "conductivity_over_relaxation_time_by_axis_1e18_per_ohm_m_s": {"best conducting": {"300 K": [null, 2.5, 19, null], "600 K": [4.7, 5.0, 18, 120], "900 K": [11, 11, 19, 120]}, "second": {"300 K": [null, 2.5, 18, null], "600 K": [4.7, 5.0, 18, 120], "900 K": [11, 11, 19, 120]}, "third": {"300 K": [null, null, 18, null], "600 K": [null, null, 17, 120], "900 K": [11, 11, 18, 120]}}, "undoped_seebeck_coefficient_microvolt_per_K": {"300 K": -44, "600 K": -26, "900 K": -14}, "undoped_seebeck_coefficient_with_scattering_by_density_of_states_microvolt_per_K": {"300 K": null, "600 K": 26, "900 K": 32}, "undoped_seebeck_coefficient_by_axis_microvolt_per_K": {"best conducting": {"300 K": null, "600 K": null, "900 K": -11}, "second": {"300 K": null, "600 K": null, "900 K": -14}, "third": {"300 K": null, "600 K": null, "900 K": -16}}, "undoped_conductivity_over_relaxation_time_1e18_per_ohm_m_s": {"300 K": null, "600 K": 4.7, "900 K": 11}, "undoped_conductivity_over_relaxation_time_by_axis_1e18_per_ohm_m_s": {"best conducting": {"300 K": null, "600 K": 4.7, "900 K": 11}, "second": {"300 K": null, "600 K": 4.7, "900 K": 11}, "third": {"300 K": null, "600 K": null, "900 K": 11}}, "undoped_carriers_of_each_sign_per_cm3": {"300 K": 1.1e+18, "600 K": 1.1e+19, "900 K": 3.1e+19}, "fermi_level_below_the_valence_band_top_eV": {"300 K": [-0.05, 0.0, 0.12, null], "600 K": [-0.05, -0.03, 0.11, 0.49], "900 K": [-0.04, -0.03, 0.08, 0.46]}, "conductivity_mass_in_electron_masses": {"300 K": [null, null, 0.15, null], "600 K": [0.14, 0.14, 0.16, 0.23], "900 K": [0.16, 0.16, 0.17, 0.24]}, "seebeck_mass_in_electron_masses": {"300 K": [null, 0.56, 0.48, null], "600 K": [0.52, 0.52, 0.51, 1.0], "900 K": [0.54, 0.54, 0.56, 0.96]}, "highest_power_factor_over_relaxation_time_1e10_W_per_m_K2_s": {"300 K": null, "600 K": 42, "900 K": 80}, "doping_at_that_power_factor_per_cm3": {"300 K": null, "600 K": 1e+21, "900 K": 1e+21}, "seebeck_coefficient_at_that_power_factor_microvolt_per_K": {"300 K": null, "600 K": 59, "900 K": 82}, "with_a_coefficient_of_at_least_100_microvolt_per_K": {"highest_power_factor_over_relaxation_time_1e10_W_per_m_K2_s": {"600 K": 26, "900 K": 60}, "doping_at_that_power_factor_per_cm3": {"600 K": 1e+20, "900 K": 4e+20}, "seebeck_coefficient_at_that_power_factor_microvolt_per_K": {"600 K": 114, "900 K": 101}}, "gap_of_these_bands_eV": 0.13}, "ground_state": {"method": "r²SCAN+rVV10", "program": "dft", "energy_above_hull_meV_per_atom": 84, "magnetic_order": "none"}, "notes_on_the_results": {"notes": ["The bands are r²SCAN's, corrected by a fit to HSE06's own levels at 53 k-points. Near the edges the fit misses a point that is left out of it by about 13 meV, on average.", "The bands have a gap of 0.13 eV, against a gap of 0.16 eV in r²SCAN with spin–orbit coupling. A narrow gap or an overlap can change much with the method, and these results with it. HSE06 was made self-consistent on a thin k-mesh, which can widen a narrow gap by about 0.05 eV.", "Within 0.3 eV of their top, the valence bands have maxima at a point near k = (0.01, 0.01, 0.41) (2 valleys), at a point near k = (0.58, 0.48, −0.46) (2 valleys, 0.02 eV lower) and at a point near k = (0.94, 0.04, −0.48) (one valley, 0.02 eV lower). Here k is in the reciprocal axes of the conventional cell. Valleys with a barrier of under 15 meV between them count as one. Where two bands cross, the interpolation can make the crossing look like a valley.", "The sums count the calculated bands' states within 1.2 eV of the band edges, with BoltzTraP2's limit on the Fermi function's argument (fd._FD_XMAX) set to 60. For the second set, our script finds the mean squared velocity at each energy in bins of 0.005 meV, on up to eight randomly shifted k-meshes.", "BoltzTraP2 interpolated the bands from 3,448 k-points that symmetry leaves distinct, and misses further points near the edges by about 1 meV. The crystal's lattice planes lie up to 8.8 Å apart, so each k-point near a band edge was put on a line of 12 across the zone, at right angles to those planes. As a check, the sums were repeated with lines of half as many, and with a Fourier series that is smoother from one line to the next, and on a coarser mesh of the interpolated bands, each time with other random shifts. That changes the given tables of Seebeck coefficients and conductivities by 5% or less, with a coefficient's size taken as at least 86 μV/K and at most 500. Any that it changes by over 5%, or doesn't give, is null, as is an axis's coefficient wherever its conductivity is. So is any mass or power factor that rests on one, or itself changes by over 10%, or whose best doping isn't settled.", "If the real crystal has a gap, even HSE06 may leave it too narrow or closed, since the structure was relaxed without one, which can move the bonds that set it.", "The undoped crystal's own electrons and holes change the coefficient by 10 μV/K or more up to 10¹⁹ per cm³ at 300 K, up to 10¹⁹ at 600 K and up to 10²⁰ at 900 K, and the second set's often at heavier doping and lower temperature too. Those values, of which some even have their sign reversed, hang on the gap, and on giving electrons and holes the same relaxation time.", "The undoped values hang on the gap, and the coefficient above all on the assumption that electrons and holes have the same relaxation time. At 600 and 900 K the two sets disagree even in its sign, so the bands alone don't settle it.", "A Seebeck coefficient is also null where the Fermi level would lie over 0.5 eV beyond the gap, which wasn't calculated.", "The highest power factor is sought among the dopings of 10¹⁷ to 10²¹ per cm³ that give the coefficient the carriers' own sign, and leave the Fermi level within 0.5 eV of the gap. At 600 and 900 K it is still rising at one of those limits. At 600 and 900 K its coefficient is under 100 μV/K in size, so the carriers' own conduction of heat would leave a poor thermoelectric.", "The remaining notes are on the crystal's structure and ground state.", "The ground state's bands, in r²SCAN+rVV10, touch or overlap only slightly, and that functional can close a real gap."]}, "run_times": {"this_property": ["r²SCAN single point, 2 runs (10 atoms): 10 s (48 k-points) and 12 s (144 k-points) on 4 vCPUs (Intel Xeon).", "r²SCAN single point with band energies (10 atoms, 108 k-points, bands at 158 k-points): 25 s on 16 vCPUs (Intel Xeon).", "r²SCAN single point with band energies, 3 runs (10 atoms, 108 k-points): from 20 s (bands at 7 k-points) to 31 s (bands at 52 k-points) on 4 vCPUs (Intel Xeon), summing to 77 s.", "r²SCAN+SOC single point with band energies, 12 runs (10 atoms, 108 k-points): from 23 s (bands at 8 k-points) to 94 s (bands at 122 k-points) on 16 vCPUs, summing to 8.6 min.", "Gaussian-process model of a hybrid's correction to the bands, 4 runs: 1 to 2 s each on 4 vCPUs (AMD EPYC), summing to 6 s.", "HSE06+SOC single point with band energies, 3 runs (10 atoms, 24 k-points, light settings): from 2.2 min (bands at 12 k-points) to 3.8 min (bands at 18 k-points) on 16 vCPUs (Intel Xeon), summing to 8.8 min.", "r²SCAN+SOC single point with band energies, 21 runs (10 atoms, 108 k-points): from 26 s (bands at 128 k-points) to 2.1 min (bands at 129 k-points) on 16 vCPUs (Intel Xeon), summing to 25 min.", "BoltzTraP2, band interpolation and Boltzmann transport, 3 runs (10 atoms, 7 bands): from 2.4 min (2,513 irreducible k-points) to 4.0 min (3,448 irreducible k-points) on 16 vCPUs (AMD EPYC), summing to 9.0 min.", "BoltzTraP2, band interpolation and Boltzmann transport (10 atoms, 7 bands, 3,448 irreducible k-points): 99 s on 4 vCPUs (AMD EPYC).", "BoltzTraP2, band interpolation and search for valleys (10 atoms, 7 bands, 752 irreducible k-points): 26 s on 4 vCPUs (Intel Xeon).", "Together these used 14 vCPU-hours."]}}